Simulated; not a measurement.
{"formula": "GdMoO4Br", "space_group": "P-1", "property": "infrared spectrum", "method": {"name": "r²SCAN, from the harmonic vibrations at Γ and the Born charges, with those charges from Berry phases, and with the electronic permittivity in HSE06", "program": "dft", "known_error": "In our tests of r²SCAN on 200 measured infrared and Raman lines of 41 crystals, half of the frequencies were within 1.6% and nine in ten within 7%, soft ones worst, but no intensity was compared with a measurement; none of those tests was on a magnet."}, "notes": ["In our tests HSE06's electronic permittivity was 5% below the measured one in MnO, and 7 to 25% below PBEsol+U's in four oxides.", "By symmetry, the optical modes are 42Ag, seen in Raman spectra alone; and 39Au, seen in infrared spectra alone.", "Only a few kinds of bond are examined in naming a mode's motion, so it may also stretch others.", "The lines are at their harmonic, transverse frequencies. Stability away from Γ wasn't calculated. Intensities are areas, averaged over directions and for a mole of the formula as it's written. A relative one has the largest as 100, and is null where symmetry forbids the line. Only the main shares of the kinetic energy are given.", "The remaining notes are on the crystal's structure and ground state.", "The gap in r²SCAN is typically 20 to 30% too narrow, by our tests.", "r²SCAN can choose the wrong magnetic order, or give one to a crystal that really has none."], "caution": "Some of these results are doubtful; see the notes after them.", "values": {"infrared_active_lines": 39, "strongest_line_cm-1": 749, "its_intensity_km_per_mol": 1501, "total_intensity_km_per_mol": 5714, "highest_polar_longitudinal_frequency_cm-1": 980, "lines": [{"frequency_cm-1": 33, "symmetry": "Au", "relative_intensity": 0, "raman_active": false, "kinetic_energy": "Br 76%"}, {"frequency_cm-1": 35, "symmetry": "Ag", "relative_intensity": null, "raman_active": true, "kinetic_energy": "Br 55%, Gd 21%"}, {"frequency_cm-1": 40, "symmetry": "Ag", "relative_intensity": null, "raman_active": true, "kinetic_energy": "Gd 36%, Br 29%, Mo 21%"}, {"frequency_cm-1": 51, "symmetry": "Ag", "relative_intensity": null, "raman_active": true, "kinetic_energy": "Br 70%, Gd 17%"}, {"frequency_cm-1": 52, "symmetry": "Au", "relative_intensity": 0, "raman_active": false, "kinetic_energy": "Br 58%, Gd 18%"}, {"frequency_cm-1": 56, "symmetry": "Ag", "relative_intensity": null, "raman_active": true, "kinetic_energy": "Br 47%, Gd 31%"}, {"frequency_cm-1": 65, "symmetry": "Ag", "relative_intensity": null, "raman_active": true, "kinetic_energy": "Gd 55%, Mo 18%, Br 18%"}, {"frequency_cm-1": 69, "symmetry": "Au", "relative_intensity": 0, "raman_active": false, "kinetic_energy": "Br 50%, Gd 41%"}, {"frequency_cm-1": 80, "symmetry": "Au", "relative_intensity": 0, "raman_active": false, "kinetic_energy": "Gd 31%, Br 29%, Mo 20%"}, {"frequency_cm-1": 81, "symmetry": "Ag", "relative_intensity": null, "raman_active": true, "kinetic_energy": "Gd 50%, Br 32%"}, {"frequency_cm-1": 85, "symmetry": "Au", "relative_intensity": 0, "raman_active": false, "kinetic_energy": "Br 42%, Gd 31%, Mo 16%"}, {"frequency_cm-1": 90, "symmetry": "Ag", "relative_intensity": null, "raman_active": true, "kinetic_energy": "Gd 52%, Mo 21%, O 15%"}, {"frequency_cm-1": 99, "symmetry": "Au", "relative_intensity": 0, "raman_active": false, "kinetic_energy": "O 48%, Mo 23%, Gd 21%"}, {"frequency_cm-1": 103, "symmetry": "Ag", "relative_intensity": null, "raman_active": true, "kinetic_energy": "Br 37%, Gd 25%, Mo 22%"}, {"frequency_cm-1": 107, "symmetry": "Au", "relative_intensity": 0, "raman_active": false, "kinetic_energy": "Br 39%, Gd 34%, O 16%"}, {"frequency_cm-1": 109, "symmetry": "Ag", "relative_intensity": null, "raman_active": true, "kinetic_energy": "O 40%, Br 28%, Gd 23%"}, {"frequency_cm-1": 111, "symmetry": "Au", "relative_intensity": 0, "raman_active": false, "kinetic_energy": "Br 42%, Mo 21%, O 20%"}, {"frequency_cm-1": 114, "symmetry": "Ag", "relative_intensity": null, "raman_active": true, "kinetic_energy": "Br 35%, O 26%, Mo 23%"}, {"frequency_cm-1": 117, "symmetry": "Ag", "relative_intensity": null, "raman_active": true, "kinetic_energy": "O 44%, Mo 22%, Br 18%"}, {"frequency_cm-1": 124, "symmetry": "Au", "relative_intensity": 6, "raman_active": false, "kinetic_energy": "Gd 38%, O 34%, Br 17%"}, {"frequency_cm-1": 124, "symmetry": "Ag", "relative_intensity": null, "raman_active": true, "kinetic_energy": "O 39%, Br 23%, Mo 21%"}, {"frequency_cm-1": 128, "symmetry": "Au", "relative_intensity": 3, "raman_active": false, "kinetic_energy": "O 49%, Gd 24%, Mo 19%"}, {"frequency_cm-1": 131, "symmetry": "Ag", "relative_intensity": null, "raman_active": true, "kinetic_energy": "O 28%, Mo 27%, Gd 23%"}, {"frequency_cm-1": 134, "symmetry": "Au", "relative_intensity": 0, "raman_active": false, "kinetic_energy": "Br 54%, O 16%, Mo 15%"}, {"frequency_cm-1": 137, "symmetry": "Au", "relative_intensity": 10, "raman_active": false, "kinetic_energy": "Gd 40%, Br 35%, O 17%"}, {"frequency_cm-1": 141, "symmetry": "Ag", "relative_intensity": null, "raman_active": true, "kinetic_energy": "Br 38%, Gd 36%"}, {"frequency_cm-1": 145, "symmetry": "Ag", "relative_intensity": null, "raman_active": true, "kinetic_energy": "O 59%, Br 22%"}, {"frequency_cm-1": 152, "symmetry": "Ag", "relative_intensity": null, "raman_active": true, "kinetic_energy": "O 41%, Br 30%"}, {"frequency_cm-1": 155, "symmetry": "Au", "relative_intensity": 1, "raman_active": false, "kinetic_energy": "Br 39%, Mo 29%, O 22%"}, {"frequency_cm-1": 160, "symmetry": "Ag", "relative_intensity": null, "raman_active": true, "kinetic_energy": "Mo 28%, Gd 28%, O 22%"}, {"frequency_cm-1": 161, "symmetry": "Au", "relative_intensity": 9, "raman_active": false, "kinetic_energy": "O 41%, Gd 31%, Mo 17%"}, {"frequency_cm-1": 164, "symmetry": "Ag", "relative_intensity": null, "raman_active": true, "kinetic_energy": "Gd 31%, Mo 27%, O 25%"}, {"frequency_cm-1": 168, "symmetry": "Au", "relative_intensity": 5, "raman_active": false, "kinetic_energy": "Gd 31%, O 29%, Mo 29%"}, {"frequency_cm-1": 170, "symmetry": "Au", "relative_intensity": 3, "raman_active": false, "kinetic_energy": "O 35%, Gd 33%, Mo 28%"}, {"frequency_cm-1": 173, "symmetry": "Ag", "relative_intensity": null, "raman_active": true, "kinetic_energy": "Gd 30%, Br 30%, O 22%"}, {"frequency_cm-1": 182, "symmetry": "Au", "relative_intensity": 4, "raman_active": false, "kinetic_energy": "O 71%", "motion": "turns MoO₄ groups"}, {"frequency_cm-1": 186, "symmetry": "Ag", "relative_intensity": null, "raman_active": true, "kinetic_energy": "O 75%", "motion": "turns MoO₄ groups"}, {"frequency_cm-1": 204, "symmetry": "Ag", "relative_intensity": null, "raman_active": true, "kinetic_energy": "O 75%, Mo 18%", "motion": "turns MoO₄ groups"}, {"frequency_cm-1": 208, "symmetry": "Au", "relative_intensity": 0, "raman_active": false, "kinetic_energy": "O 90%", "motion": "turns MoO₄ groups"}, {"frequency_cm-1": 212, "symmetry": "Ag", "relative_intensity": null, "raman_active": true, "kinetic_energy": "O 62%, Mo 20%, Gd 16%", "motion": "turns MoO₄ groups"}, {"frequency_cm-1": 218, "symmetry": "Au", "relative_intensity": 6, "raman_active": false, "kinetic_energy": "O 71%", "motion": "turns MoO₄ groups"}, {"frequency_cm-1": 218, "symmetry": "Ag", "relative_intensity": null, "raman_active": true, "kinetic_energy": "O 72%", "motion": "turns MoO₄ groups"}, {"frequency_cm-1": 220, "symmetry": "Au", "relative_intensity": 1, "raman_active": false, "kinetic_energy": "O 86%", "motion": "turns MoO₄ groups"}, {"frequency_cm-1": 224, "symmetry": "Ag", "relative_intensity": null, "raman_active": true, "kinetic_energy": "O 72%", "motion": "turns MoO₄ groups"}, {"frequency_cm-1": 229, "symmetry": "Au", "relative_intensity": 0, "raman_active": false, "kinetic_energy": "O 74%", "motion": "turns MoO₄ groups"}, {"frequency_cm-1": 271, "symmetry": "Au", "relative_intensity": 1, "raman_active": false, "kinetic_energy": "O 84%", "motion": "bends MoO₄ groups"}, {"frequency_cm-1": 276, "symmetry": "Ag", "relative_intensity": null, "raman_active": true, "kinetic_energy": "O 93%", "motion": "bends MoO₄ groups"}, {"frequency_cm-1": 278, "symmetry": "Ag", "relative_intensity": null, "raman_active": true, "kinetic_energy": "O 92%", "motion": "bends MoO₄ groups"}, {"frequency_cm-1": 286, "symmetry": "Au", "relative_intensity": 0, "raman_active": false, "kinetic_energy": "O 90%", "motion": "bends MoO₄ groups"}, {"frequency_cm-1": 289, "symmetry": "Au", "relative_intensity": 1, "raman_active": false, "kinetic_energy": "O 90%", "motion": "bends MoO₄ groups"}, {"frequency_cm-1": 307, "symmetry": "Ag", "relative_intensity": null, "raman_active": true, "kinetic_energy": "O 94%", "motion": "bends MoO₄ groups"}, {"frequency_cm-1": 310, "symmetry": "Au", "relative_intensity": 0, "raman_active": false, "kinetic_energy": "O 91%", "motion": "bends MoO₄ groups"}, {"frequency_cm-1": 310, "symmetry": "Ag", "relative_intensity": null, "raman_active": true, "kinetic_energy": "O 95%", "motion": "bends MoO₄ groups"}, {"frequency_cm-1": 320, "symmetry": "Au", "relative_intensity": 3, "raman_active": false, "kinetic_energy": "O 89%", "motion": "bends MoO₄ groups"}, {"frequency_cm-1": 323, "symmetry": "Ag", "relative_intensity": null, "raman_active": true, "kinetic_energy": "O 92%", "motion": "bends MoO₄ groups"}, {"frequency_cm-1": 328, "symmetry": "Au", "relative_intensity": 0, "raman_active": false, "kinetic_energy": "O 97%", "motion": "bends MoO₄ groups"}, {"frequency_cm-1": 329, "symmetry": "Ag", "relative_intensity": null, "raman_active": true, "kinetic_energy": "O 88%", "motion": "bends MoO₄ groups"}, {"frequency_cm-1": 330, "symmetry": "Au", "relative_intensity": 1, "raman_active": false, "kinetic_energy": "O 89%", "motion": "bends MoO₄ groups"}, {"frequency_cm-1": 346, "symmetry": "Ag", "relative_intensity": null, "raman_active": true, "kinetic_energy": "O 95%", "motion": "bends MoO₄ groups"}, {"frequency_cm-1": 347, "symmetry": "Au", "relative_intensity": 3, "raman_active": false, "kinetic_energy": "O 92%", "motion": "bends MoO₄ groups"}, {"frequency_cm-1": 366, "symmetry": "Ag", "relative_intensity": null, "raman_active": true, "kinetic_energy": "O 96%", "motion": "bends MoO₄ groups"}, {"frequency_cm-1": 383, "symmetry": "Au", "relative_intensity": 0, "raman_active": false, "kinetic_energy": "O 91%", "motion": "bends MoO₄ groups"}, {"frequency_cm-1": 383, "symmetry": "Ag", "relative_intensity": null, "raman_active": true, "kinetic_energy": "O 86%", "motion": "bends MoO₄ groups"}, {"frequency_cm-1": 405, "symmetry": "Au", "relative_intensity": 11, "raman_active": false, "kinetic_energy": "O 80%, Mo 18%", "motion": "bends MoO₄ groups"}, {"frequency_cm-1": 410, "symmetry": "Ag", "relative_intensity": null, "raman_active": true, "kinetic_energy": "O 82%, Mo 17%", "motion": "bends MoO₄ groups"}, {"frequency_cm-1": 749, "symmetry": "Au", "relative_intensity": 100, "raman_active": false, "kinetic_energy": "O 80%, Mo 20%", "motion": "stretches Mo–O antisymmetrically"}, {"frequency_cm-1": 751, "symmetry": "Ag", "relative_intensity": null, "raman_active": true, "kinetic_energy": "O 79%, Mo 20%", "motion": "stretches Mo–O antisymmetrically"}, {"frequency_cm-1": 786, "symmetry": "Au", "relative_intensity": 18, "raman_active": false, "kinetic_energy": "O 81%, Mo 19%", "motion": "stretches Mo–O antisymmetrically"}, {"frequency_cm-1": 793, "symmetry": "Ag", "relative_intensity": null, "raman_active": true, "kinetic_energy": "O 82%, Mo 18%", "motion": "stretches Mo–O antisymmetrically"}, {"frequency_cm-1": 810, "symmetry": "Ag", "relative_intensity": null, "raman_active": true, "kinetic_energy": "O 80%, Mo 20%", "motion": "stretches Mo–O antisymmetrically"}, {"frequency_cm-1": 828, "symmetry": "Au", "relative_intensity": 69, "raman_active": false, "kinetic_energy": "O 80%, Mo 20%", "motion": "stretches Mo–O antisymmetrically"}, {"frequency_cm-1": 833, "symmetry": "Ag", "relative_intensity": null, "raman_active": true, "kinetic_energy": "O 79%, Mo 21%", "motion": "stretches Mo–O antisymmetrically"}, {"frequency_cm-1": 844, "symmetry": "Au", "relative_intensity": 14, "raman_active": false, "kinetic_energy": "O 79%, Mo 21%", "motion": "stretches Mo–O antisymmetrically"}, {"frequency_cm-1": 854, "symmetry": "Ag", "relative_intensity": null, "raman_active": true, "kinetic_energy": "O 79%, Mo 21%", "motion": "stretches Mo–O antisymmetrically"}, {"frequency_cm-1": 868, "symmetry": "Au", "relative_intensity": 92, "raman_active": false, "kinetic_energy": "O 81%, Mo 19%", "motion": "stretches Mo–O antisymmetrically"}, {"frequency_cm-1": 884, "symmetry": "Ag", "relative_intensity": null, "raman_active": true, "kinetic_energy": "O 81%, Mo 19%", "motion": "stretches Mo–O antisymmetrically"}, {"frequency_cm-1": 931, "symmetry": "Au", "relative_intensity": 1, "raman_active": false, "kinetic_energy": "O 85%", "motion": "stretches Mo–O antisymmetrically"}, {"frequency_cm-1": 945, "symmetry": "Au", "relative_intensity": 9, "raman_active": false, "kinetic_energy": "O 97%", "motion": "stretches Mo–O"}, {"frequency_cm-1": 946, "symmetry": "Ag", "relative_intensity": null, "raman_active": true, "kinetic_energy": "O 99%", "motion": "stretches Mo–O symmetrically"}, {"frequency_cm-1": 953, "symmetry": "Au", "relative_intensity": 3, "raman_active": false, "kinetic_energy": "O 98%", "motion": "stretches Mo–O symmetrically"}, {"frequency_cm-1": 957, "symmetry": "Ag", "relative_intensity": null, "raman_active": true, "kinetic_energy": "O 99%", "motion": "stretches Mo–O symmetrically"}]}, "structure": {"cell": {"a": 6.911, "b": 7.283, "c": 11.048, "alpha": 105.4, "beta": 107.39, "gamma": 92.94}, "sites": [["Gd", "2i", 0.1099, 0.3487, 0.2323], ["Gd", "2i", 0.1474, 0.1226, 0.7316], ["Mo", "2i", 0.2314, 0.814, 0.1336], ["Mo", "2i", 0.2742, 0.5929, 0.6289], ["O", "2i", 0.1047, 0.0173, 0.1795], ["O", "2i", 0.1236, 0.6516, 0.2006], ["O", "2i", 0.1586, 0.7932, 0.7003], ["O", "2i", 0.1688, 0.7291, 0.9612], ["O", "2i", 0.1729, 0.5091, 0.4547], ["O", "2i", 0.2125, 0.4184, 0.7009], ["O", "2i", 0.4609, 0.3527, 0.3276], ["O", "2i", 0.5031, 0.1323, 0.7937], ["Br", "2i", 0.2422, 0.014, 0.482], ["Br", "2i", 0.31, 0.2869, 0.0207]], "relaxed_in": "r²SCAN", "starting_structure": "a calculated one from the Materials Project"}, "ground_state": {"method": "r²SCAN", "program": "dft", "energy_above_hull_meV_per_atom": 0, "magnetic_order": "ferrimagnetic", "kind_of_order_is_decided_in_this_method": false}, "notes_on_the_results": {"notes": ["The second strongest line, at 868 cm⁻¹, is 92% as strong as the strongest, so a small error could make them change places.", "The Born charges, as means over directions and each element's atoms, are 4.69 for Gd, 4.57 for Mo, −2.02 for O and −1.18 for Br. A line's dipole needn't follow from the mean Born charges, since their principal values run from −4.44 to −0.67 for O and from −1.94 to −0.73 for Br.", "The remaining notes are on the crystal's structure and ground state.", "Learned potentials relaxed some other structures of this formula and put them higher, and DFT didn't calculate them, so one may still be lower.", "The magnetic order is undecided, since the lowest states are too close to rank with confidence. Its opposed Gd moments are equal, as in an antiferromagnet, and it counts as ferrimagnetic only because no symmetry relates their sites."]}, "run_times": {"this_property": ["r²SCAN finite-difference Γ-point phonons with their ground state (28 atoms, 40 k-points, spin-polarised): 91 min on 16 vCPUs (Intel Xeon).", "r²SCAN single point with Berry-phase polarisation, 85 runs (28 atoms, 60 k-points, spin-polarised): 64 s to 2.5 min each on 16 vCPUs (Intel Xeon), summing to 2.4 h.", "HSE06 single point (28 atoms, 12 k-points, spin-polarised): 2.0 min on 16 vCPUs (Intel Xeon).", "HSE06 DFPT permittivity and Born charges with their ground state (28 atoms, 12 k-points, further k-points of its own for the field's response, spin-polarised): 24 min on 32 vCPUs (Intel Xeon).", "Together these used 76 vCPU-hours."]}}